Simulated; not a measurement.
{"formula": "HfCuGa5", "space_group": "P4/mmm", "property": "Bader charges", "method": {"name": "r²SCAN, with Bader's analysis of the density", "program": "our DFT code", "known_error": "In our tests on over 100 crystals, our DFT code's and VASP's mean charges of an element differed by 0.01 e in the median, and by about 0.3 e at most, in perchlorates, where our DFT code's match a calculation with all the electrons."}, "notes": ["Sites are numbered by element in the order of the structure's list, and are given only where an element's atoms differ by 0.05 e or more.", "A Bader charge is not an oxidation state: in a salt it's usually smaller, and in an alloy it also counts how the atoms share the space.", "Our own script averages the atoms' charges, and gives any maximum of the density on a bond between two like atoms of a non-metal or metalloid to those atoms.", "Electrons between the atoms, as in an electride, count as an atom's unless the density has a maximum there.", "The values leave out spin–orbit coupling."], "structure": {"cell": {"a": 4.195, "c": 6.582}, "sites": [["Hf", "1a", 0, 0, 0], ["Cu", "1b", 0, 0, 0.5], ["Ga", "1c", 0.5, 0.5, 0], ["Ga", "4i", 0, 0.5, 0.2968]], "relaxed_in": "r²SCAN", "starting_structure": "a calculated one from the Alexandria database"}, "values": {"mean_charges_e": {"Hf": 1.36, "Cu": -0.3, "Ga": -0.21}, "charges_of_unlike_sites_e": {"Ga1": -0.36, "Ga2": -0.17}, "mean_basin_volumes_Å3": {"Hf": 14.9, "Cu": 13.2, "Ga": 17.5}}, "ground_state": {"method": "r²SCAN", "program": "our DFT code", "energy_above_hull_meV_per_atom": 84, "magnetic_order": "none"}, "run_times": {"this_property": ["Our DFT code, r²SCAN single point with Bader charges (7 atoms, 720 k-points): 30 s on 4 vCPUs (Intel Xeon)."]}}